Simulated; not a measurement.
{"formula": "Cs3Bi2I6Cl3", "space_group": "P-3m1", "property": "relaxed structure and ground state", "method": {"name": "r²SCAN+D3", "program": "dft", "in_general": "The crystal is relaxed with density functional theory in a plane-wave PAW code, using r²SCAN+D3, with spin. That is r²SCAN, a meta-GGA functional, with the D3(BJ) correction for dispersion forces. DFT starts from a learned potential's guess (PET-MAD or PET-OMat) where that lies near the starting structure, and from the starting structure too where the guess goes far. A few collinear magnetic orders are tried wherever a moment survives, and the relaxation keeps the starting symmetry unless such an order lowers it. All this is at 0 K, for perfectly ordered crystals, without zero-point energy, spin–orbit coupling or a Hubbard U. D3 adds an attraction between pairs of atoms, whose strength goes by their elements and their numbers of neighbours. It is used with Becke–Johnson damping and without its three-body term. D4 has one, but its pair terms differ too, since they depend on charges and have other fitted numbers. In the binding between layers, chains or molecules, that difference outweighed the triples in about half of 38 crystals that we compared. For some elements the pairs' strength can change abruptly with the number of neighbours, which put steps of up to 75 meV per atom in the energies of their measured crystals as we scaled the cells. Such steps turned up with Cr, Mn, Fe, Co, Ni, Ge, Mo, Tc, Ru, Pd, In, Sn, W, Re, Tl and Pb, though seldom with some of them.", "caveats": ["Spin–orbit coupling, which is left out, may narrow this gap. In our tests on 266 insulators with bismuth, pooled over methods from PBE and r²SCAN to hybrids and G₀W₀, it took 0.45 eV off the gap in the median, and up to 1.7."]}, "structure": {"cell": {"a": 8.267, "c": 9.988}, "sites": [["Cs", "1a", 0, 0, 0], ["Cs", "2d", "1/3", "2/3", 0.3144], ["Bi", "2d", "1/3", "2/3", 0.8359], ["I", "6i", 0.1635, 0.8365, 0.6712], ["Cl", "3e", 0.5, 0, 0]], "relaxed_in": "r²SCAN+D3", "starting_structure": "a calculated one, made by putting other elements into a structure from the Materials Project or the Crystallography Open Database and relaxing it with the learned potential PET-OMat", "before_relaxation": {"space_group": "P-3m1", "cell": {"a": 8.418, "c": 10.367}, "sites": [["Cs", "1a", 0, 0, 0], ["Cs", "2d", "1/3", "2/3", 0.3162], ["Bi", "2d", "1/3", "2/3", 0.8423], ["I", "6i", 0.1659, 0.8341, 0.679], ["Cl", "3e", 0.5, 0, 0]]}}, "values": {"volume_Å3_per_atom": 42.22, "density_g_per_cm3": 4.73, "formation_energy_eV_per_atom": -1.324, "band_gap_eV": 2.32, "least_direct_gap_eV": 2.35, "magnetic_order": "none"}, "notes_on_the_results": {"notes": ["Relaxed Cs₃Bi₂I₆Cl₃: space group P-3m1, 14 atoms in the primitive cell, 42.22 Å³ per atom, 4.73 g/cm³", "Neighbours: Cs1 has 6 I at 4.03 Å and 6 Cl at 4.13 Å [CsI₆Cl₆ cuboctahedron]. Cs2 has 3 Cl at 3.94 Å and 9 I (6 at 4.14 and 3 at 4.31 Å) [CsCl₃I₉ cuboctahedron]. Bi has 3 Cl at 2.89 Å and 3 I at 2.94 Å. I has 1 Bi at 2.94 Å and 4 Cs (1 at 4.03, 2 at 4.14 and 1 at 4.31 Å). Cl has 2 Bi at 2.89 Å (180° apart) and 4 Cs (2 at 3.94 and 2 at 4.13 Å).", "Formation energy: −1.324 eV per atom, from bcc Cs (space group Im-3m), rhombohedral Bi (space group R-3m), solid I₂ (space group Cmce) and Cl₂ molecules.", "Magnetism: no moments survive from a start with parallel spins.", "Band gap (r²SCAN+D3): 2.32 eV, indirect, from a point near k = (0.12, 0.08, 0) to Γ. At their nearest, the two edges' k-points lie 0.15 Å⁻¹ apart. The least direct gap is 2.35 eV, at Γ. Spin–orbit coupling, which is left out, may narrow this gap. In our tests on 266 insulators with bismuth, pooled over methods from PBE and r²SCAN to hybrids and G₀W₀, it took 0.45 eV off the gap in the median, and up to 1.7. Here k is in the reciprocal axes of the conventional cell."]}, "run_times": {"this_calculation": ["The learned potential PET-MAD, first guess at the structure, which DFT may not use (14 atoms): 13 s on 4 vCPUs (Intel Xeon).", "r²SCAN+D3 single point (14 atoms, 18 k-points, spin-polarised): 23 s on 4 vCPUs (AMD EPYC).", "r²SCAN+D3 relaxation (14 atoms, 18 k-points, 6 steps): 18 s on 4 vCPUs (AMD EPYC).", "r²SCAN+D3 relaxation (14 atoms, 100 k-points, 2 steps): 11 s on 16 vCPUs (AMD EPYC).", "r²SCAN+D3 single point with band energies (14 atoms, 18 k-points, bands at 50 k-points): 11 s on 16 vCPUs (AMD EPYC).", "r²SCAN+D3 single point with band energies, 2 runs (14 atoms, 18 k-points): 13 s (bands at 19 k-points) and 14 s (bands at 21 k-points) on 4 vCPUs (AMD EPYC).", "s-dftd3, D3 dispersion energies at several volumes (14 atoms): 1 s on 4 vCPUs (AMD EPYC).", "Together these used 11 vCPU-minutes."]}}